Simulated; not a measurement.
{"formula": "LiSiBO4", "space_group": "I-4", "property": "band gap under pressure", "method": {"name": "r²SCAN, from cells of slightly less and more volume with the shape and atoms relaxed, at 0 K", "program": "dft", "known_error": "In our tests of r²SCAN on nine mostly stiff crystals without moments, the gap's dE/d ln V was on average 1.0 eV from the measured one and its dE/dP 7 meV per GPa, though a soft crystal's error per GPa can be many times that."}, "notes": ["The remaining notes are on the crystal's structure and ground state.", "The gap in r²SCAN is typically 20 to 30% too narrow, by our tests."], "structure": {"cell": {"a": 4.391, "c": 6.829}, "sites": [["Li", "2a", 0, 0, 0], ["Si", "2b", 0, 0, 0.5], ["B", "2c", 0, 0.5, 0.25], ["O", "8g", 0.1552, 0.2719, 0.3719]], "relaxed_in": "r²SCAN", "starting_structure": "a calculated one from the Materials Project"}, "values": {"gap_slope_with_pressure_meV_per_GPa": 64.0, "gap_slope_with_log_volume_eV": -6.54, "least_direct_gap_slope_with_log_volume_eV": -8.57, "hydrostatic_bulk_modulus_GPa": 102}, "ground_state": {"method": "r²SCAN", "program": "dft", "energy_above_hull_meV_per_atom": 0, "band_gap_eV": 7.4, "magnetic_order": "none"}, "notes_on_the_results": {"notes": ["With 2% less and more volume (steps of 0.02 in ln V), and the shape and atoms relaxed, the pressure changes by +2.12 and −1.97 GPa, which is a bulk modulus of 102 GPa. Each 1% of volume changes a by 0.39% and c by 0.23%.", "The r²SCAN gap changes by +132 meV when squeezed and by −129 meV when stretched, so dE/d ln V is −6.54 eV and dE/dP is 64.0 meV per GPa.", "The least direct gap changes by +171 meV when squeezed and by −172 meV when stretched, so its dE/d ln V is −8.57 eV and its dE/dP is 83.9 meV per GPa."]}, "run_times": {"this_property": ["r²SCAN relaxation in a fixed cell, 5 runs (7 atoms, 576 k-points): from 12 s (1 step) to 21 s (4 steps) on 4 vCPUs (AMD EPYC), summing to 83 s.", "r²SCAN single point with band energies, 3 runs (7 atoms, bands at 62 k-points): from 7 s to 8 s (both of those: 128 k-points) on 4 vCPUs (AMD EPYC), summing to 22 s.", "Together these used 7.0 vCPU-minutes."]}}